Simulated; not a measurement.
{"formula": "AgCuMnCl6", "space_group": "C2/c", "property": "plasma frequency and Fermi velocity", "method": {"name": "r²SCAN+U (U = 3 eV on Cu and 1.7 eV on Mn)", "program": "The DFT code and BoltzTraP2 26.3.1", "known_error": "In our tests on 28 metals, its plasma frequencies missed the measured ones by 13% in the median and were mostly too high, most of all in the magnets Fe and FeSn, at 1.7 and 2.6 times the measured."}, "notes": ["BoltzTraP2 interpolated the bands from 1166 irreducible k-points. The sums over the Fermi surface are at 300 K, without spin–orbit coupling. The plasma frequency is Drude's, unscreened. All electrons are taken to have one mean free path λ, which isn't calculated. Correlations that make electrons heavier are left out.", "These figures depend on the U, and this method can leave a real Mott insulator metallic.", "These are the figures of the magnetic order that is given, and can change much with that order.", "The remaining notes are on the crystal's structure and ground state.", "r²SCAN+U can choose the wrong magnetic order, or give one to a crystal that really has none.", "With a U, an order of the d orbitals can distort a crystal far more than it really does."], "caution": "Some of these results are doubtful; see the notes after them.", "structure": {"cell": {"a": 6.656, "b": 10.228, "c": 11.779, "beta": 91.37}, "sites": [["Ag", "4a", 0, 0, 0], ["Cu", "4e", 0, 0.3259, 0.25], ["Mn", "4e", 0, 0.665, 0.25], ["Cl", "8f", 0.124, 0.4927, 0.3662], ["Cl", "8f", 0.144, 0.1805, 0.8719], ["Cl", "8f", 0.1603, 0.1732, 0.3618]], "relaxed_in": "r²SCAN+U (U = 3 eV on Cu and 1.7 eV on Mn)", "starting_structure": "a calculated one from the Alexandria database"}, "values": {"plasma_frequency_eV": 0.57, "rms_fermi_velocity_1e5_m_per_s": 1.7, "resistivity_times_mean_free_path_1e-16_ohm_m2": 282, "lowest_plasma_frequency_eV": 0.25, "highest_plasma_frequency_eV": 0.8, "resistivity_times_mean_free_path_along_best_axis_1e-16_ohm_m2": 157, "resistivity_times_mean_free_path_along_worst_axis_1e-16_ohm_m2": null, "spin_polarisation_of_current_percent": 100}, "ground_state": {"method": "r²SCAN+U", "program": "dft", "energy_above_hull_meV_per_atom": 29, "magnetic_order": "ferromagnetic", "kind_of_order_is_decided_in_this_method": false}, "notes_on_the_results": {"notes": ["The plasma frequency is 0.80 eV at 7° from c, 0.52 along b and 0.25 at 7° from the normal to the bc plane, with a root mean square of 0.57.", "The resistivity times λ is 157 × 10⁻¹⁶ Ω m² at 4° from c, 290 along b and 1200 at 4° from the normal to the bc plane, with a harmonic mean of 282. A product of over 999 isn't given as a value, since it is only rough, and the k-mesh's noise can make it far too low.", "The mean plasma frequency is 0.57 eV for the majority spin and 0.00 eV for the minority spin, which add in squares. In these sums the two spins have 0.10 and 0.00 states per eV and atom. With one relaxation time, the current's spin polarisation is 100%, in favour of the majority spin.", "In this method it has few carriers, whose number rests on a slight overlap of the bands, so these figures are only rough.", "The remaining notes are on the crystal's structure and ground state.", "The crystal's relaxation began in space group P-31c with 18 atoms in the primitive cell, and didn't keep that symmetry.", "The magnetic order is undecided, since the lowest states are too close to rank with confidence.", "The crystal comes out as a metal with its U, which suits insulators: a U favours moments, and an order of charges or orbitals that would open a gap can be missed."]}, "run_times": {"this_property": ["r²SCAN+U single point with band energies, 11 runs (18 atoms, 256 k-points, spin-polarised): from 68 s (bands at 199 k-points) to 2.6 min (bands at 291 k-points) on 16 vCPUs (Intel Xeon), summing to 21 min.", "BoltzTraP2, band interpolation and Boltzmann transport, 4 runs (18 atoms, 5 bands): from 2 s (168 irreducible k-points) to 10 s (1,166 irreducible k-points) on 4 vCPUs (AMD EPYC), summing to 19 s.", "Together these used 5.6 vCPU-hours."]}}